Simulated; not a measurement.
{"formula": "Sr2LuOsO6", "space_group": "P2_1/c", "property": "relaxed structure and formation energy", "method": {"name": "r²SCAN", "program": "dft", "known_error": "On oxides and halides in our tests, it missed measured formation enthalpies by 0.07 eV per atom and volumes by 1% on average. Its competing phases and elements may have used any of our builds. Put on one zero, their energies agreed within 0.13 meV per atom in nine of ten, but about one magnetic run in fifty ended in another state."}, "notes": ["A learned potential took the relaxation's first steps, and DFT finished it. No distortion of lower symmetry was looked for, except any that an order of spins or orbitals brings, so the crystal may be unstable against one.", "The values with spin–orbit coupling rest on a further run, with no atom moved and the spins started along c. All the others leave it out.", "The hull is built from a list of measured and predicted phases of these elements, in the same method. Most of those were relaxed by a learned potential and then loosely by DFT, which in a few left the potential's cell as it was.", "In our tests the cohesive energies of 22 transition metals missed by 0.4 eV per atom on average, and a compound carries its elements' errors in proportion.", "A label such as O1 counts that element's sites, in the structure's order.", "The formation energy is relative to fcc Sr (ferromagnetic in r²SCAN, unlike the real metal; the moments lower that metal by about 8 meV per Sr atom), hcp Lu (ferromagnetic in r²SCAN, unlike the real metal; the moments lower that metal by about 25 meV per Lu atom), hcp Os and O₂ molecules.", "Our list of phases has no other structure of this formula, so none was compared.", "The magnetic orders were compared without spin–orbit coupling, which is strong on Os, and can change which is lowest.", "r²SCAN can choose the wrong magnetic order, or give one to a crystal that really has none."], "caution": "Some of these results are doubtful; see the notes after them.", "values": {"formation_energy_eV_per_atom": -2.765, "energy_above_hull_meV_per_atom": 0, "cohesive_energy_eV_per_atom": 6.07, "band_gap_eV": 0.91, "gap_is_direct": false, "least_direct_gap_eV": 1.13, "density_g_per_cm3": 7.86, "volume_Å3_per_atom": 13.45, "magnetic_order": "antiferromagnetic", "kind_of_order_is_decided_in_this_method": true, "net_moment_μB_per_formula_unit": 0.0, "formation_energy_with_spin_orbit_eV_per_atom": -2.766, "band_gap_with_spin_orbit_eV": 0.82, "dimensions_of_bonding": 3, "is_polar": false, "nearest_neighbours_Å": {"Os–O": 1.96, "Lu–O": 2.17, "Sr–O": 2.55}, "neighbours": {"Sr": "10 O at 2.55 to 3.22 Å [2 more O at 3.35 to 3.38 Å]", "Lu": "6 O (4 at 2.17 and 2 at 2.18 Å) [LuO₆ octahedron]", "Os": "6 O (2 at 1.96 and 4 at 1.97 Å) [OsO₆ octahedron]", "O1": "1 Os at 1.96 Å, 1 Lu at 2.17 Å and 4 Sr (2 at 2.55 to 2.67 and 2 at 3.15 to 3.22 Å)", "O2": "1 Os at 1.97 Å, 1 Lu at 2.17 Å and 3 Sr (1 at 2.56, 1 at 2.78 and 1 at 2.87 Å)", "O3": "1 Os at 1.97 Å, 1 Lu at 2.18 Å and 3 Sr (1 at 2.56, 1 at 2.79 and 1 at 2.84 Å)"}, "shortest_distances_of_other_pairs_Å": {"Sr–Os": 3.39, "Sr–Lu": 3.4}, "lowest_mixture_of_other_formulas": [{"formula": "Sr2OsO5", "space_group": "C2/m", "share_of_atoms": 0.4, "formation_energy_eV_per_atom": -2.281, "structure_is_from": "our own calculations"}, {"formula": "Sr3OsO6", "space_group": "P-1", "share_of_atoms": 0.333, "formation_energy_eV_per_atom": -2.449, "structure_is_by_analogy": true}, {"formula": "Lu2O3", "space_group": "Ia-3", "share_of_atoms": 0.25, "formation_energy_eV_per_atom": -3.86, "structure_is_from": "the Materials Project"}, {"formula": "Os", "share_of_atoms": 0.017}], "energy_above_that_mixture_meV_per_atom": -71}, "structure": {"cell": {"a": 5.745, "b": 5.763, "c": 9.934, "beta": 125.12}, "sites": [["Sr", "4e", 0.2564, 0.0285, 0.7507], ["Lu", "2a", 0, 0, 0], ["Os", "2d", 0.5, 0, 0.5], ["O", "4e", 0.1982, 0.0133, 0.2632], ["O", "4e", 0.2646, 0.7051, 0.0338], ["O", "4e", 0.3316, 0.2295, 0.0347]], "relaxed_in": "r²SCAN", "before_relaxation": {"source": "a guess, made by putting other elements into another crystal's structure, and relaxing or resizing it with learned potentials", "space_group": "P2_1/c", "cell": {"a": 5.725, "b": 5.753, "c": 9.905, "beta": 125.07}, "sites": [["Sr", "4e", 0.2567, 0.024, 0.7509], ["Lu", "2a", 0, 0, 0], ["Os", "2d", 0.5, 0, 0.5], ["O", "4e", 0.2024, 0.011, 0.2628], ["O", "4e", 0.2659, 0.7099, 0.0311], ["O", "4e", 0.3242, 0.2342, 0.0323]]}}, "notes_on_the_results": {"notes": ["Through its 10 O, Sr shares faces with 2 Sr, 2 Lu and 2 Os, edges with 4 Sr, 2 Lu and 2 Os, and corners with 8 Sr. Through its 6 O, Lu shares faces with 4 Sr, edges with 4 Sr, and corners with 6 Os. Through its 6 O, Os shares faces with 4 Sr, edges with 4 Sr, and corners with 6 Lu.", "The relaxed crystal is itself among the listed phases, one built by analogy with a form of Sr₂YOsO₆.", "The band gap is indirect, from the zone-boundary point k = (0.5, 0.5, 0) to the zone-boundary point k = (0, 0, 0.5). The least direct gap lies at the zone-boundary point k = (0, 0, 0.5). Here k is in the reciprocal axes of the conventional cell.", "Without a U, the gap in r²SCAN of a compound with moments on an open d shell can be several times too narrow."]}, "run_times": {"relaxation_and_ground_state": ["The learned potential PET-MAD, first guess at the structure, which DFT may not use (20 atoms): 11 s on 4 vCPUs (AMD EPYC).", "r²SCAN single point, 2 runs (20 atoms): 9 s (72 k-points, light settings) and 12 s (36 k-points, spin-polarised) on 4 vCPUs (AMD EPYC).", "r²SCAN single point, 12 runs (spin-polarised): from 9 s to 38 s (both of those: 40 atoms, 32 k-points, light settings) on 16 vCPUs (Intel Xeon), summing to 4.7 min.", "r²SCAN relaxation, 2 runs (20 atoms, 72 k-points, spin-polarised): 14 s (5 steps) and 14 s (4 steps) on 16 vCPUs (AMD EPYC).", "r²SCAN single point with band energies, 4 runs (20 atoms, spin-polarised): from 16 s (48 k-points, bands at 14 k-points) to 84 s (150 k-points, bands at 60 k-points) on 16 vCPUs, summing to 3.2 min.", "r²SCAN+SOC single point with band energies (20 atoms, 48 k-points, bands at 14 k-points): 63 s on 16 vCPUs (Intel Xeon).", "Together these used 2.6 vCPU-hours."]}}